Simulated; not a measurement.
{"formula": "La8Ge5P", "space_group": "I-4", "property": "plasma frequency and Fermi velocity", "method": {"name": "r²SCAN", "program": "The DFT code and BoltzTraP2 26.3.1", "known_error": "In our tests on 28 metals, its plasma frequencies missed the measured ones by 13% in the median and were mostly too high, most of all in the magnets Fe and FeSn, at 1.7 and 2.6 times the measured."}, "notes": ["BoltzTraP2 interpolated the bands from 75 irreducible k-points. The sums over the Fermi surface are at 300 K, without spin–orbit coupling. The plasma frequency is Drude's, unscreened. All electrons are taken to have one mean free path λ, which isn't calculated. Correlations that make electrons heavier are left out."], "values": {"plasma_frequency_eV": 1.36, "rms_fermi_velocity_1e5_m_per_s": 1.51, "resistivity_times_mean_free_path_1e-16_ohm_m2": 46.6, "lowest_plasma_frequency_eV": 1.14, "highest_plasma_frequency_eV": 1.45, "resistivity_times_mean_free_path_along_best_axis_1e-16_ohm_m2": 40.9, "resistivity_times_mean_free_path_along_worst_axis_1e-16_ohm_m2": 64.6}, "structure": {"cell": {"a": 9.333, "c": 9.336}, "sites": [["La", "8g", 0.0662, 0.3164, 0.9408], ["La", "8g", 0.0668, 0.1883, 0.3078], ["Ge", "2a", 0, 0, 0], ["Ge", "8g", 0.1254, 0.249, 0.6251], ["P", "2c", 0, 0.5, 0.25]], "relaxed_in": "r²SCAN", "starting_structure": "a calculated one from the Alexandria database"}, "ground_state": {"method": "r²SCAN", "program": "dft", "energy_above_hull_meV_per_atom": 13, "magnetic_order": "none"}, "notes_on_the_results": {"notes": ["The plasma frequency is 1.45 eV in the ab plane and 1.14 along c, with a root mean square of 1.36. On their own k-mesh, these sums have 0.90 states per eV and atom at the Fermi level.", "The resistivity times λ is 40.9 × 10⁻¹⁶ Ω m² in the ab plane and 64.6 along c, with a harmonic mean of 46.6."]}, "run_times": {"this_property": ["r²SCAN single point with band energies, 3 runs (14 atoms, 108 k-points): from 22 s (bands at 32 k-points) to 2.4 min (bands at 320 k-points) on 16 vCPUs (AMD EPYC), summing to 3.3 min.", "BoltzTraP2, band interpolation and Boltzmann transport, 2 runs (14 atoms, 9 bands): 2 s (32 irreducible k-points) and 2 s (75 irreducible k-points) on 4 vCPUs (Intel Xeon).", "Together these used 53 vCPU-minutes."]}}